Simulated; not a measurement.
{"fragment": "CHOH", "formula": "CH2O", "covered_by": "F*, 12 in the cell, or 11.6 a nm²", "face": "Ir(111)", "about": "Part of a network of reactions for the thermal atomic layer deposition of Ir on itself. The slab was cut from the crystal at rev-vdW-DF2's lattice (a = 3.859 Å), and is 11.1 Å thick, with its lowest 67% of atoms held. In rev-vdW-DF2's tests of this slab with Cl, CO and an adatom, a finer k-mesh than the energies' moved an energy of adsorption by up to 0.02 eV (1.0%), a wider cell (where the site was the same) by 0.05 eV (2.3%), and more held layers by 0.06 eV (2.9%), where the percentages are of those energies' mean size.", "method": "Plane-wave PAW DFT in our DFT code. rev-vdW-DF2 made the structures and vibrations, from starts that learned potentials proposed, and r²SCAN+rVV10, optB88-vdW and RPBE are single points on those structures. optB88-vdW is close kin to rev-vdW-DF2, so their agreement shows little. RPBE has no dispersion, so it binds large fragments too weakly, to the slab and to each other. A star marks what is adsorbed. Energies are electronic, with no zero-point energy unless they say so. PET-MAD ran with D3 dispersion. The slab is Ir96, with its lowest 64 atoms held, in a cell of 1.03 nm² by 27.5 Å, with a dipole correction. Its k-mesh is 2×2 shifted for structures and 3×3 shifted for energies, which are extrapolated from a Gaussian smearing of 0.2 eV. Each energy had a search for lower electronic states. rev-vdW-DF2's also tested for a magnet, and the other methods have spin only where it found one. In a bond or a structure the slab's atoms are marked (s) and the layer's (l), and z is from the slab's highest atom under the layer alone. Atoms count as bonded within 1.22 times the sum of their covalent radii plus 0.1 Å, and hollows of different stacking aren't told apart. Wavenumbers are with the slab held still, so by the reduced mass the stretch of a bond to one of its atoms is too low, by up to about half where that atom is much the lighter. The layer is held still too, so the stretch of a heavy atom's bond to one of its light atoms can be several times too low. The layer's copies are spectators, and whatever the equation names is added to them. Every structure has that same count, which stay whole on the slab but are arranged anew, and its energy is taken against the layer alone, as its own search arranged it, which needn't be the lowest way. What is added can squeeze the spectators into the rest of a small cell, which can cost more than on a wide face at this coverage. Only a metal atom that is added, bare or in a complex, may bond to spectators, and not if one of its ligands is their like. Any other bond to one counts as another species, and so as another step. Whether such a layer would form, or last at a process's temperature, isn't tested here.", "the_layer_alone_in_rev-vdW-DF2": {"copies_by_their_bonds": {"F to 1 Ir": 12}}, "known_errors": ["Against 9 binding energies of H, O and small molecules on Ru, Rh and Ir, derived from measurements, the mean absolute error was 0.33 eV (29% of the mean size) in rev-vdW-DF2, 0.49 (43%) in r²SCAN+rVV10, 0.33 (29%) in optB88-vdW and 0.29 (25%) in RPBE. In rev-vdW-DF2, all of them were too strong. RPBE's error is mostly that of NH₃ and two alkanes, which it binds too weakly or not at all. In rev-vdW-DF2, 7 differences between them of over 0.2 eV (0.61 on average) were 25% off, and 100% had the right sign. So rev-vdW-DF2 missed our pass mark (0.2 eV and 25%, with differences under 50% off and 85% right in sign). Trends between faces are barely tested. No measured case had a halogen, a precursor or a large ligand, or was on Mo or a compound.", "That check is of clean faces. Among spectators only two values were checked, water's binding among O on Ru and CO's barrier to burning among O on Rh (with 0.44 of a layer, against the measured 0.5), and the mean absolute error was 0.18 eV (20% of the mean size) in rev-vdW-DF2, 0.33 (37%) in r²SCAN+rVV10, 0.18 (21%) in optB88-vdW and 0.27 (30%) in RPBE. These are too few for a pass.", "A lower arrangement may exist. A fragment that is no step's reactant has seldom had such a start.", "Of 161 random states and tops on covered faces, a search twice as long from another seed found one lower by over 0.1 eV for 29 (18%), by 1.12 eV at most, and only a higher one for 25. It found one for 1 of the 2 that had none.", "In 14 random cases with no spin in the narrower cells, VASP's r²SCAN+rVV10 gave the saddles' heights over their two ends within 0.008 eV of this program's on average (1.0% of their mean size), and 0.04 eV at worst."], "search": "The learned potential PET-MAD relaxed 72 starts, and then 32 changes to the lowest. Some were set aside, as it bonded to a spectator (13 starts); a spectator rose out of contact with the slab (8 starts). Another learned potential relaxed the lowest again. DFT relaxed 4 of the proposed structures.", "reaction": "CH4(g) + H2O(g) → CHOH* + 2 H2(g)", "its_energy_eV": {"covered": {"rev-vdW-DF2": 0.02, "r²SCAN+rVV10": -0.04, "optB88-vdW": -0.05, "RPBE": 0.91, "range": "0.96 eV, 376% of their mean size (0.07 eV without RPBE)", "signs": "differ, but only by RPBE's"}, "clean": {"rev-vdW-DF2": 0.93, "r²SCAN+rVV10": 0.97, "optB88-vdW": 0.92, "RPBE": 1.55}}, "rise_from_the_clean_face_eV": {"rev-vdW-DF2": -0.91, "r²SCAN+rVV10": -1.0, "optB88-vdW": -0.96, "RPBE": -0.64, "range": "0.36 eV, 41% of their mean size (0.09 eV without RPBE)", "signs": "agree"}, "in_rev-vdW-DF2": {"bonded": "C to 1 Ir", "bonded_on_the_clean_face": "C to 1 Ir", "bonds_to_the_slab_Å": {"C1–Ir(s)": [2.0]}, "own_bonds_Å": {"C1–H2": 1.1, "C1–O3": 1.25, "O3–H4": 1.06}, "bader_charge_e": 0.54, "bader_charges_e": {"C1": 0.73, "H2": 0.23, "O3": -1.08, "H4": 0.67}, "work_function_eV": {"the_layer_alone": 8.29, "with_it": 7.77}, "wavenumbers_cm-1": "112 276 290 364 551 817 1064 1240 1414 1509 2206 2921", "to_the_nearest_spectators_Å": ["H4–F(l) 1.34", "H2–F(l) 1.80", "C1–F(l) 2.61"], "structure_Å": "C1 0.00 0.00 2.13; H2 -1.04 0.02 2.51; O3 0.88 -0.03 3.03; H4 1.87 -0.03 2.65; Ir(s) 0.16 0.02 0.14; F(l) 3.02 -0.10 1.98; F(l) -2.73 0.03 1.89; F(l) -1.19 -2.31 1.92"}, "run_times": ["a search for a fragment's layers with the learned potential PET-MAD (118 atoms): 2,085 s on 16 vCPUs (AMD EPYC).", "anneals by molecular dynamics, and relaxations with a learned potential, and not DFT (108 atoms): 127 s on one shared H100.", "relaxations with a learned potential, and not DFT, 2 runs (108 to 112 atoms): 1 s each on one shared H100.", "rev-vdW-DF2 relaxation of a slab in our DFT code, 8 runs (108 to 112 atoms): 71 to 609 s each on 16 vCPUs (AMD EPYC, Intel Xeon).", "rev-vdW-DF2 single point on a slab in our DFT code, with a search for lower electronic states, 3 runs (108 to 112 atoms): 63 to 552 s each on 16 vCPUs (AMD EPYC).", "a search for a fragment's poses with the learned potential PET-MAD (100 atoms): 173 s on 16 vCPUs (AMD EPYC).", "a search for a fragment's poses among spectators with the learned potential PET-MAD (112 atoms): 608 s on 16 vCPUs (Intel Xeon).", "r²SCAN+rVV10 single point on a slab in our DFT code, with a search for lower electronic states, 2 runs (108 to 112 atoms): 305 to 1,257 s each on 16 vCPUs (AMD EPYC, Intel Xeon).", "optB88-vdW single point on a slab in our DFT code, with a search for lower electronic states, 2 runs (108 to 112 atoms): 67 to 304 s each on 16 vCPUs (AMD EPYC, Intel Xeon).", "RPBE single point on a slab in our DFT code, with a search for lower electronic states, 2 runs (108 to 112 atoms): 51 to 52 s each on 16 vCPUs (AMD EPYC).", "rev-vdW-DF2 force constants of an adsorbate by finite differences in our DFT code (112 atoms): 483 s on 16 vCPUs (AMD EPYC)."]}